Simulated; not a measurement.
{"formula": "Mg14NiCrO16", "space_group": "P4/mmm", "property": "band gap", "method": {"name": "HSE06, without phonons or spin–orbit coupling", "program": "dft", "known_error": "In our tests HSE06 left no gap in two magnets that are measured to have one of about 1 eV or more."}, "notes": ["The calculation keeps the crystal's symmetry, so it could miss a gap that needs orbitals or charges to order, or atoms to pair.", "The remaining notes are on the crystal's structure and ground state.", "r²SCAN+U can choose the wrong magnetic order, or give one to a crystal that really has none."], "caution": "The crystal's structure or ground state is in some doubt; see the notes after the results.", "structure": {"cell": {"a": 8.388, "c": 4.256}, "sites": [["Mg", "2e", 0, 0.5, 0.5], ["Mg", "4k", 0.2473, 0.2473, 0.5], ["Mg", "4l", 0.2473, 0, 0], ["Mg", "4n", 0.2493, 0.5, 0], ["Ni", "1b", 0, 0, 0.5], ["Cr", "1d", 0.5, 0.5, 0.5], ["O", "1a", 0, 0, 0], ["O", "1c", 0.5, 0.5, 0], ["O", "2f", 0, 0.5, 0], ["O", "4j", 0.2503, 0.2503, 0], ["O", "4m", 0.2552, 0, 0.5], ["O", "4o", 0.2517, 0.5, 0.5]], "relaxed_in": "r²SCAN+U (U = 2.4 eV on Ni and 1 eV on Cr)", "starting_structure": "a calculated one from the Materials Project"}, "values": {"band_gap_eV": 0.0, "sizes_of_the_largest_moments_within_atomic_spheres_μB": {"Cr": 3.0, "Ni": 1.46}}, "ground_state": {"method": "r²SCAN+U", "program": "dft", "energy_above_hull_meV_per_atom": 61, "band_gap_eV": 0.0, "magnetic_order": "ferromagnetic", "kind_of_order_is_decided_in_this_method": false}, "notes_on_the_results": {"notes": ["Neither spin has a gap at the Fermi level in HSE06.", "The remaining notes are on the crystal's structure and ground state.", "The lowest calculated mixture of competing phases rests on the fitted energy of Ni, with which that metal's compounds are usually off by 0.1 eV for each of its atoms, and seldom by over 0.3. Alloys and other metal-rich compounds of Ni are left out in r²SCAN+U, and one of them might lower the mixture.", "The magnetic order is undecided, since the lowest states are too close to rank with confidence.", "The ground state's Fermi level lies about 1.6 eV above a gap of about 1.0 eV, with 1 electron between them for every 32 atoms.", "The crystal comes out as a metal with its U, which suits insulators: a U favours moments, and an order of charges or orbitals that would open a gap can be missed."]}, "run_times": {"this_property": ["HSE06 single point (32 atoms, 64 k-points, spin-polarised): 3.6 min on 16 vCPUs (Intel Xeon).", "HSE06 single point (32 atoms, 64 k-points, spin-polarised): 2.5 min on 32 vCPUs (Intel Xeon).", "PBEsol+U single point, 2 runs (32 atoms, 8 k-points, spin-polarised): 13 to 23 s each on 4 vCPUs (Intel Xeon).", "PBEsol+U search for the lowest filling of the orbitals (32 atoms, 8 k-points, spin-polarised, light settings): 93 s on 4 vCPUs (Intel Xeon).", "Together these used 2.5 vCPU-hours."]}}